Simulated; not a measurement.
{"formula": "CoMnCr4S8", "space_group": "F-43m", "property": "Bader charges", "method": {"name": "r²SCAN, with Bader's analysis of the density", "program": "our DFT code", "known_error": "In our tests on over 100 crystals, our DFT code's and VASP's mean charges of an element differed by 0.01 e in the median, and by about 0.3 e at most, in perchlorates, where our DFT code's match a calculation with all the electrons."}, "notes": ["A Bader charge is not an oxidation state: in a salt it's usually smaller, and in an alloy it also counts how the atoms share the space.", "Our own script averages the atoms' charges, and gives any maximum of the density on a bond between two like atoms of a non-metal or metalloid to those atoms.", "The remaining notes are on the crystal's structure and ground state.", "r²SCAN's large moments can open a gap in a chalcogenide or pnictide of Fe, Co or Ni that is really a metal, as FeSe is, though a real gap may also be over twice as wide.", "r²SCAN can choose the wrong magnetic order, or give one to a crystal that really has none."], "structure": {"cell": {"a": 10.012}, "sites": [["Co", "4a", 0, 0, 0], ["Mn", "4c", 0.25, 0.25, 0.25], ["Cr", "16e", 0.6258, 0.6258, 0.6258], ["S", "16e", 0.3859, 0.3859, 0.3859], ["S", "16e", 0.8671, 0.8671, 0.8671]], "relaxed_in": "r²SCAN", "starting_structure": "a calculated one from the Materials Project"}, "values": {"mean_charges_e": {"Co": 0.95, "Mn": 1.26, "Cr": 1.42, "S": -0.98}, "mean_basin_volumes_Å3": {"Co": 13.4, "Mn": 13.6, "Cr": 9.7, "S": 23.2}}, "ground_state": {"method": "r²SCAN", "program": "our DFT code", "energy_above_hull_meV_per_atom": 1, "magnetic_order": "ferrimagnetic"}, "run_times": {"this_property": ["Our DFT code, r²SCAN single point with Bader charges (14 atoms, 6×6×6 k-mesh, spin-polarised): 75 s on 4 vCPUs (AMD EPYC)."]}}